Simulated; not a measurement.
{"formula": "La2Rh3Ge5", "space_group": "Ibam", "property": "orbital make-up of the electronic states", "method": {"name": "r²SCAN, with Löwdin's projections of the states", "program": "our DFT code", "known_error": "In our tests on 61 crystals, our DFT code and VASP agreed within 0.05 eV on a centre and 1 point on a share nine times in ten, but another choice of orbitals often changes a share by 10 to 60% of itself, and typically moves a centre by 0.1 eV, or by 0.3 for an early metal's d and 0.7 for a metal's p."}, "notes": ["Our DFT code projects the states on free atoms' orbitals, made orthogonal by Löwdin's method, and our own script averages over energy, so counts and shares are approximate.", "A shell's centre is the mean energy of the middle 80% of its filled states, over all its element's atoms, and its marks are the means around their 10% and 90% points. Its count includes its share of the bonds, so a formally empty shell has one too.", "Energies are from the Fermi level, and states are counted down to −12 eV, or −17 for La 5d, Ge 4s and Ge 4p. A shell may have gaps between its marks, so its centre is a mean and needn't be a level. Weight in a distant band can pull a mark far out, and the centre too.", "Densities of states are of both spins, and are converged to about 5%, except beside narrow peaks and in dips. Those at the Fermi level are averaged over about 0.1 eV, so beside a steep edge they take in its tail.", "The rest of the states lies in shells that aren't named, such as most elements' outer s, or in no orbital, as between the atoms. Most metals' empty p shells aren't projected on, so their neighbours' counts and shares take in part of that weight.", "The d shell of La is wide enough to take in part of the neighbours' states, so its weight in the filled states and at the Fermi level can be too high.", "The f shell of La is empty in the free atom, so its count is mixed in from other states, and its weight in the filled states and at the Fermi level depends much on the projection."], "caution": "The crystal's structure or ground state is in some doubt; see the notes after the results.", "structure": {"cell": {"a": 10.168, "b": 12.177, "c": 6.091}, "sites": [["La", "8j", 0.232, 0.3679, 0], ["Rh", "4a", 0, 0, 0.25], ["Rh", "8j", 0.1085, 0.6397, 0], ["Ge", "4b", 0.5, 0, 0.25], ["Ge", "8g", 0, 0.2258, 0.25], ["Ge", "8j", 0.1553, 0.1013, 0]], "relaxed_in": "r²SCAN", "starting_structure": "a calculated one from the Materials Project"}, "values": {"filled_shells": {"La 5d": {"electrons_per_atom": 2.2, "centre_eV": -2.75, "lower_mark_eV": -8.4, "upper_mark_eV": -0.4}, "La 4f": {"electrons_per_atom": 0.2, "centre_eV": -1.92, "lower_mark_eV": -5.5, "upper_mark_eV": -0.2}, "Rh 4d": {"electrons_per_atom": 8.3, "centre_eV": -2.77, "lower_mark_eV": -4.7, "upper_mark_eV": -1.2}, "Ge 4s": {"electrons_per_atom": 1.4, "centre_eV": -8.86, "lower_mark_eV": -11.1, "upper_mark_eV": -4.4}, "Ge 4p": {"electrons_per_atom": 2.7, "centre_eV": -3.36, "lower_mark_eV": -7.3, "upper_mark_eV": -0.7}}, "states_at_the_fermi_level_per_eV_per_atom": 0.46, "mean_states_per_eV_per_atom_in_ranges_from_the_fermi_level": {"−1.5 to 0 eV": 0.57, "−0.3 to 0 eV": 0.56, "0 to 0.3 eV": 0.49, "0 to 1.5 eV": 0.34}, "shares_at_the_fermi_level_percent": {"Rh 4d": 34, "Ge 4p": 33, "La 5d": 21, "Ge 4s": 4, "La 4f": 3, "the rest": 5}, "states_at_the_fermi_level_per_eV_per_atom_of_its_element": {"La 5d": 0.49, "La 4f": 0.078, "Rh 4d": 0.52, "Ge 4s": 0.036, "Ge 4p": 0.3}}, "ground_state": {"method": "r²SCAN", "program": "our DFT code", "energy_above_hull_meV_per_atom": 0, "magnetic_order": "antiferromagnetic", "kind_of_order_is_decided_in_this_method": false}, "notes_on_the_results": {"notes": ["Within 1.5 eV of the Fermi level the density of states, per eV and atom and averaged over about 0.1 eV, is highest (0.88) at the lower end of that range. Within 1.5 eV of the Fermi level it is lowest (0.21) at +0.55 eV.", "The remaining notes are on the crystal's structure and ground state.", "The magnetic order is undecided, since the lowest states are too close to rank with confidence. Only some starts reach its moments, and DFT often gives such a metal moments that the real one lacks, so this one's may not be real."]}, "run_times": {"this_property": ["Our DFT code, r²SCAN single point with density of states (40 atoms, 108 k-points, 720-point k-mesh for the density of states, spin-polarised): 17 min on 16 vCPUs (AMD EPYC)."]}}